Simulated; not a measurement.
{"material": "amorphous Ca₀.₅Si₀.₅O₁.₂₉N₀.₁₄ on 4H-SiC", "family": "amorphous insulators on GaN and silicon carbide", "design": {"channel": "4H-SiC", "host": "Si", "guest": "Ca", "share": 0.5, "nitrogen": 0.1}, "what": "one periodic stack of amorphous Ca₀.₅Si₀.₅O₁.₂₉N₀.₁₄ and 4H-SiC(0001), with two interfaces", "formula": "Ca23C120H24N8O69Si143", "method": "Quenched from the melt with the learned potential PET-MAD, and partly relaxed in r²SCAN with the channel's inner planes held. The barriers use this stack's line-up, HSE06 edges for the channel, and dielectric-dependent PBE0 edges for the vibrating glass. The channel is two mirrored halves, whose backs are capped with hydrogen and face each other across a gap.", "check_against_measurements": {"summary": "Barriers for holes were compared with 18 photoemission values from three groups, mostly of simple oxides on GaN. A change of insulator within one group's values was 0.63 eV off, against 1.03 eV for predicting no change, but among the metal oxides alone it was hardly better than predicting no change. Barriers for electrons failed the same check (1.6 eV off, no better than no change), and oxynitrides, the interface's own dipole and the other properties are unchecked.", "properties": {"barrier for holes": {"bar": "missed, with an error in a change of 0.63 eV, where 0.5 was allowed and predicting no change gives 1.03", "least_change_taken_as_resolved": "0.65 eV"}}, "failed": {"barrier for electrons": "an error in a change of 1.63 eV, against a bar of 0.50 and 1.60 for predicting no change"}}, "known_limit": "Against 12 measured cases on GaN and SiC, ten of this method's conduction edges were within about 0.8 eV, as often high as low. MgO's was about 3 eV too low, and that of an oxide of Al and Ti 1.5 eV too high. So a change in the barrier for electrons between insulators was no better than predicting none.", "caveats": ["By our own rule, a cell is partly crystallised if its cations' strongest Bragg peak is over half a perfect crystal's. Glassy ones have 0.15 to 0.4 of it, and some lie between.", "The hybrid's gaps of these glasses can miss those of real films by about 2 eV either way. Silica's is 9.9 eV against a measured 8.9 (Afanas'ev and Stesmans, 2000), and MgO's barriers on GaN are 2.3 eV for holes and 0.1 for electrons, against a measured 1.2 and 2.8 (Supardan and colleagues, 2019)."], "against_photoemission": "This very pair wasn't compared. In the check's SiO₂ on 4H-SiC, the insulator's conduction edge over the channel's valence edge is 0.13 eV above one group's measured value, and the barrier for holes is 0.88 eV above one group's measured value. Nitrogen moves the valence edge, and this design may miss by another amount.", "quench_ps": 13.8, "partly_crystallised": false, "strongest_bragg_peak_of_the_cations": 0.178, "barriers_ev": {"electrons": 1.515, "holes": 2.044}, "r2scan_gap_at_one_k_point_ev": 0.022, "largest_force_left_ev_angstrom": 0.176, "structure_from_learned_potential": {"lattice_angstrom": [[9.228, 5.328, 0.0], [-9.228, 5.328, 0.0], [0.0, 0.0, 47.441]], "sites_fractional": [["Si", 0.003, 0.5023, 0.5799], ["Si", 0.1675, 0.8345, 0.5767], ["Si", 0.0003, 0.0008, 0.5765], ["Si", 0.1646, 0.3315, 0.5767], ["Si", 0.3349, 0.6742, 0.5768], ["Si", 0.3293, 0.169, 0.5783], ["Si", 0.5021, 0.5026, 0.57], ["Si", 0.666, 0.8403, 0.5773], ["Si", 0.5013, 0.0038, 0.5761], ["Si", 0.6688, 0.3338, 0.5799], ["Si", 0.8338, 0.6702, 0.5793], ["Si", 0.8413, 0.1728, 0.5791], ["C", 0.1671, 0.6683, 0.564], ["C", 0.3336, 0.0051, 0.5646], ["C", 0.1671, 0.1683, 0.5632], ["C", 0.3335, 0.5033, 0.5657], ["C", 0.4994, 0.8366, 0.5631], ["C", 0.4992, 0.3333, 0.5651], ["C", 0.6676, 0.6709, 0.5644], ["C", 0.8351, 0.0027, 0.5642], ["C", 0.6701, 0.1687, 0.5651], ["C", 0.8344, 0.5022, 0.566], ["C", 0.0009, 0.834, 0.5646], ["C", 0.0037, 0.3383, 0.5643], ["Si", 0.1661, 0.6668, 0.5245], ["Si", 0.333, 0.0009, 0.5245], ["Si", 0.1662, 0.1664, 0.524], ["Si", 0.3324, 0.5006, 0.524], ["Si", 0.4999, 0.8344, 0.524], ["Si", 0.5, 0.3324, 0.5242], ["Si", 0.6677, 0.6679, 0.524], ["Si", 0.8336, 0.0011, 0.5247], ["Si", 0.668, 0.1672, 0.5251], ["Si", 0.8341, 0.5002, 0.5257], ["Si", 0.0002, 0.8329, 0.5247], ["Si", 0.9999, 0.3339, 0.5248], ["C", 0.1667, 0.5, 0.5114], ["C", 0.3333, 0.8333, 0.5114], ["C", 0.1667, 1.0, 0.5114], ["C", 0.3333, 0.3333, 0.5114], ["C", 0.5, 0.6667, 0.5114], ["C", 0.5, 0.1667, 0.5114], ["C", 0.6667, 0.5, 0.5114], ["C", 0.8333, 0.8333, 0.5114], ["C", 0.6667, 1.0, 0.5114], ["C", 0.8333, 0.3333, 0.5114], ["C", 0.0, 0.6667, 0.5114], ["C", 0.0, 0.1667, 0.5114], ["Si", 0.1667, 0.5, 0.4715], ["Si", 0.3333, 0.8333, 0.4715], ["Si", 0.1667, 1.0, 0.4715], ["Si", 0.3333, 0.3333, 0.4715], ["Si", 0.5, 0.6667, 0.4715], ["Si", 0.5, 0.1667, 0.4715], ["Si", 0.6667, 0.5, 0.4715], ["Si", 0.8333, 0.8333, 0.4715], ["Si", 0.6667, 1.0, 0.4715], ["Si", 0.8333, 0.3333, 0.4715], ["Si", 0.0, 0.6667, 0.4715], ["Si", 0.0, 0.1667, 0.4715], ["C", 0.1667, 0.6667, 0.4582], ["C", 0.3333, 0.0, 0.4582], ["C", 0.1667, 0.1667, 0.4582], ["C", 0.3333, 0.5, 0.4582], ["C", 0.5, 0.8333, 0.4582], ["C", 0.5, 0.3333, 0.4582], ["C", 0.6667, 0.6667, 0.4582], ["C", 0.8333, 0.0, 0.4582], ["C", 0.6667, 0.1667, 0.4582], ["C", 0.8333, 0.5, 0.4582], ["C", 0.0, 0.8333, 0.4582], ["C", 0.0, 0.3333, 0.4582], ["Si", 0.1667, 0.6667, 0.4184], ["Si", 0.3333, 0.0, 0.4184], ["Si", 0.1667, 0.1667, 0.4184], ["Si", 0.3333, 0.5, 0.4184], ["Si", 0.5, 0.8333, 0.4184], ["Si", 0.5, 0.3333, 0.4184], ["Si", 0.6667, 0.6667, 0.4184], ["Si", 0.8333, 0.0, 0.4184], ["Si", 0.6667, 0.1667, 0.4184], ["Si", 0.8333, 0.5, 0.4184], ["Si", 0.0, 0.8333, 0.4184], ["Si", 0.0, 0.3333, 0.4184], ["C", 1.0, 0.5, 0.4053], ["C", 0.1667, 0.8333, 0.4053], ["C", 0.0, 0.0, 0.4053], ["C", 0.1667, 0.3333, 0.4053], ["C", 0.3333, 0.6667, 0.4053], ["C", 0.3333, 0.1667, 0.4053], ["C", 0.5, 0.5, 0.4053], ["C", 0.6667, 0.8333, 0.4053], ["C", 0.5, 1.0, 0.4053], ["C", 0.6667, 0.3333, 0.4053], ["C", 0.8333, 0.6667, 0.4053], ["C", 0.8333, 0.1667, 0.4053], ["Si", 1.0, 0.5, 0.3654], ["Si", 0.1667, 0.8333, 0.3654], ["Si", 0.0, 0.0, 0.3654], ["Si", 0.1667, 0.3333, 0.3654], ["Si", 0.3333, 0.6667, 0.3654], ["Si", 0.3333, 0.1667, 0.3654], ["Si", 0.5, 0.5, 0.3654], ["Si", 0.6667, 0.8333, 0.3654], ["Si", 0.5, 1.0, 0.3654], ["Si", 0.6667, 0.3333, 0.3654], ["Si", 0.8333, 0.6667, 0.3654], ["Si", 0.8333, 0.1667, 0.3654], ["C", 0.1667, 0.6667, 0.3521], ["C", 0.3333, 0.0, 0.3521], ["C", 0.1667, 0.1667, 0.3521], ["C", 0.3333, 0.5, 0.3521], ["C", 0.5, 0.8333, 0.3521], ["C", 0.5, 0.3333, 0.3521], ["C", 0.6667, 0.6667, 0.3521], ["C", 0.8333, 0.0, 0.3521], ["C", 0.6667, 0.1667, 0.3521], ["C", 0.8333, 0.5, 0.3521], ["C", 0.0, 0.8333, 0.3521], ["C", 0.0, 0.3333, 0.3521], ["H", 0.1667, 0.6667, 0.3295], ["H", 0.3333, 0.0, 0.3295], ["H", 0.1667, 0.1667, 0.3295], ["H", 0.3333, 0.5, 0.3295], ["H", 0.5, 0.8333, 0.3295], ["H", 0.5, 0.3333, 0.3295], ["H", 0.6667, 0.6667, 0.3295], ["H", 0.8333, 0.0, 0.3295], ["H", 0.6667, 0.1667, 0.3295], ["H", 0.8333, 0.5, 0.3295], ["H", 0.0, 0.8333, 0.3295], ["H", 0.0, 0.3333, 0.3295], ["Si", 0.9986, 0.4981, 0.002], ["Si", 0.1577, 0.8282, 0.9974], ["Si", 0.0002, 0.0032, 0.0002], ["Si", 0.1716, 0.338, 0.9975], ["Si", 0.3348, 0.67, 0.0007], ["Si", 0.3376, 0.1681, 0.9989], ["Si", 0.5001, 0.5036, 0.9998], ["Si", 0.6703, 0.8362, 0.0023], ["Si", 0.5018, 0.0025, 0.0003], ["Si", 0.667, 0.3332, 0.0015], ["Si", 0.8277, 0.6648, 0.005], ["Si", 0.8374, 0.1666, 0.9994], ["C", 0.166, 0.6682, 0.0121], ["C", 0.3294, 0.9966, 0.0112], ["C", 0.1703, 0.1695, 0.0112], ["C", 0.3336, 0.5016, 0.0125], ["C", 0.5018, 0.8366, 0.0127], ["C", 0.5004, 0.3354, 0.0125], ["C", 0.6632, 0.6668, 0.015], ["C", 0.8354, 0.0024, 0.0139], ["C", 0.6693, 0.1674, 0.0128], ["C", 0.8322, 0.4991, 0.0147], ["C", 0.998, 0.834, 0.0124], ["C", 0.0028, 0.3329, 0.0123], ["Si", 0.1669, 0.6675, 0.0531], ["Si", 0.332, 0.999, 0.0526], ["Si", 0.1678, 0.1679, 0.0526], ["Si", 0.3329, 0.4995, 0.053], ["Si", 0.5002, 0.8342, 0.0534], ["Si", 0.4996, 0.3337, 0.0531], ["Si", 0.6654, 0.6662, 0.0544], ["Si", 0.8339, 0.0009, 0.0537], ["Si", 0.6674, 0.1667, 0.0533], ["Si", 0.8327, 0.4991, 0.0544], ["Si", 0.0005, 0.8342, 0.0534], ["Si", 0.0009, 0.333, 0.0529], ["C", 0.1667, 0.5, 0.0662], ["C", 0.3333, 0.8333, 0.0662], ["C", 0.1667, 1.0, 0.0662], ["C", 0.3333, 0.3333, 0.0662], ["C", 0.5, 0.6667, 0.0662], ["C", 0.5, 0.1667, 0.0662], ["C", 0.6667, 0.5, 0.0662], ["C", 0.8333, 0.8333, 0.0662], ["C", 0.6667, 1.0, 0.0662], ["C", 0.8333, 0.3333, 0.0662], ["C", 0.0, 0.6667, 0.0662], ["C", 0.0, 0.1667, 0.0662], ["Si", 0.1667, 0.5, 0.1061], ["Si", 0.3333, 0.8333, 0.1061], ["Si", 0.1667, 1.0, 0.1061], ["Si", 0.3333, 0.3333, 0.1061], ["Si", 0.5, 0.6667, 0.1061], ["Si", 0.5, 0.1667, 0.1061], ["Si", 0.6667, 0.5, 0.1061], ["Si", 0.8333, 0.8333, 0.1061], ["Si", 0.6667, 1.0, 0.1061], ["Si", 0.8333, 0.3333, 0.1061], ["Si", 0.0, 0.6667, 0.1061], ["Si", 0.0, 0.1667, 0.1061], ["C", 0.1667, 0.6667, 0.1194], ["C", 0.3333, 0.0, 0.1194], ["C", 0.1667, 0.1667, 0.1194], ["C", 0.3333, 0.5, 0.1194], ["C", 0.5, 0.8333, 0.1194], ["C", 0.5, 0.3333, 0.1194], ["C", 0.6667, 0.6667, 0.1194], ["C", 0.8333, 0.0, 0.1194], ["C", 0.6667, 0.1667, 0.1194], ["C", 0.8333, 0.5, 0.1194], ["C", 0.0, 0.8333, 0.1194], ["C", 0.0, 0.3333, 0.1194], ["Si", 0.1667, 0.6667, 0.1592], ["Si", 0.3333, 0.0, 0.1592], ["Si", 0.1667, 0.1667, 0.1592], ["Si", 0.3333, 0.5, 0.1592], ["Si", 0.5, 0.8333, 0.1592], ["Si", 0.5, 0.3333, 0.1592], ["Si", 0.6667, 0.6667, 0.1592], ["Si", 0.8333, 0.0, 0.1592], ["Si", 0.6667, 0.1667, 0.1592], ["Si", 0.8333, 0.5, 0.1592], ["Si", 0.0, 0.8333, 0.1592], ["Si", 0.0, 0.3333, 0.1592], ["C", 1.0, 0.5, 0.1724], ["C", 0.1667, 0.8333, 0.1724], ["C", 0.0, 0.0, 0.1724], ["C", 0.1667, 0.3333, 0.1724], ["C", 0.3333, 0.6667, 0.1724], ["C", 0.3333, 0.1667, 0.1724], ["C", 0.5, 0.5, 0.1724], ["C", 0.6667, 0.8333, 0.1724], ["C", 0.5, 1.0, 0.1724], ["C", 0.6667, 0.3333, 0.1724], ["C", 0.8333, 0.6667, 0.1724], ["C", 0.8333, 0.1667, 0.1724], ["Si", 1.0, 0.5, 0.2123], ["Si", 0.1667, 0.8333, 0.2123], ["Si", 0.0, 0.0, 0.2123], ["Si", 0.1667, 0.3333, 0.2123], ["Si", 0.3333, 0.6667, 0.2123], ["Si", 0.3333, 0.1667, 0.2123], ["Si", 0.5, 0.5, 0.2123], ["Si", 0.6667, 0.8333, 0.2123], ["Si", 0.5, 1.0, 0.2123], ["Si", 0.6667, 0.3333, 0.2123], ["Si", 0.8333, 0.6667, 0.2123], ["Si", 0.8333, 0.1667, 0.2123], ["C", 0.1667, 0.6667, 0.2256], ["C", 0.3333, 0.0, 0.2256], ["C", 0.1667, 0.1667, 0.2256], ["C", 0.3333, 0.5, 0.2256], ["C", 0.5, 0.8333, 0.2256], ["C", 0.5, 0.3333, 0.2256], ["C", 0.6667, 0.6667, 0.2256], ["C", 0.8333, 0.0, 0.2256], ["C", 0.6667, 0.1667, 0.2256], ["C", 0.8333, 0.5, 0.2256], ["C", 0.0, 0.8333, 0.2256], ["C", 0.0, 0.3333, 0.2256], ["H", 0.1667, 0.6667, 0.2481], ["H", 0.3333, 0.0, 0.2481], ["H", 0.1667, 0.1667, 0.2481], ["H", 0.3333, 0.5, 0.2481], ["H", 0.5, 0.8333, 0.2481], ["H", 0.5, 0.3333, 0.2481], ["H", 0.6667, 0.6667, 0.2481], ["H", 0.8333, 0.0, 0.2481], ["H", 0.6667, 0.1667, 0.2481], ["H", 0.8333, 0.5, 0.2481], ["H", 0.0, 0.8333, 0.2481], ["H", 0.0, 0.3333, 0.2481], ["Si", 0.369, 0.5036, 0.7077], ["N", 0.7728, 0.6902, 0.7085], ["O", 0.178, 0.7363, 0.9123], ["O", 0.1721, 0.5415, 0.7522], ["Si", 0.7957, 0.33, 0.6945], ["O", 0.9422, 0.5983, 0.8721], ["O", 0.4058, 0.5652, 0.7814], ["O", 0.854, 0.1578, 0.9644], ["O", 0.3499, 0.5741, 0.9176], ["O", 0.9766, 0.9775, 0.8238], ["Si", 0.6735, 0.6812, 0.9534], ["Ca", 0.6607, 0.7079, 0.6432], ["N", 0.8508, 0.8477, 0.8716], ["N", 0.894, 0.5885, 0.9254], ["Si", 0.5224, 0.1756, 0.951], ["O", 0.8507, 0.3529, 0.8986], ["Ca", 0.4132, 0.3621, 0.7776], ["O", 0.1706, 0.3146, 0.6114], ["Ca", 0.1163, 0.6462, 0.7166], ["O", 0.4944, 0.1404, 0.9186], ["O", 0.0233, 0.0174, 0.6107], ["O", 0.339, 0.9276, 0.8302], ["O", 0.9916, 0.653, 0.8212], ["Ca", 0.9444, 0.9377, 0.6837], ["O", 0.3422, 0.0888, 0.6762], ["Ca", 0.2605, 0.125, 0.9166], ["O", 0.9323, 0.6136, 0.7453], ["O", 0.7227, 0.9002, 0.6706], ["N", 0.1088, 0.2847, 0.8183], ["O", 0.5125, 0.0255, 0.965], ["Ca", 0.853, 0.1984, 0.8085], ["O", 0.112, 0.1654, 0.6578], ["Ca", 0.5735, 0.5568, 0.8597], ["O", 0.4599, 0.6717, 0.7173], ["Si", 0.197, 0.454, 0.8309], ["Si", 0.8207, 0.6696, 0.741], ["O", 0.3174, 0.879, 0.7106], ["O", 0.4897, 0.4759, 0.689], ["O", 0.5529, 0.1813, 0.8506], ["Ca", 0.0784, 0.8554, 0.8537], ["O", 0.6456, 0.2168, 0.7975], ["O", 0.2202, 0.4658, 0.6907], ["O", 0.4558, 0.2012, 0.753], ["Ca", 0.4057, 0.8328, 0.9228], ["O", 0.7058, 0.5334, 0.6592], ["O", 0.3376, 0.6946, 0.6117], ["Si", 0.0869, 0.13, 0.8046], ["O", 0.2077, 0.5783, 0.8082], ["O", 0.391, 0.7976, 0.7776], ["O", 0.8623, 0.1858, 0.6125], ["Ca", 0.6951, 0.343, 0.7526], ["O", 0.6112, 0.4319, 0.821], ["Ca", 0.3032, 0.1633, 0.7193], ["O", 0.3433, 0.669, 0.9657], ["O", 0.6884, 0.7736, 0.8247], ["Si", 0.964, 0.1222, 0.946], ["O", 0.7939, 0.6342, 0.9689], ["Si", 0.9663, 0.5295, 0.8432], ["Si", 0.8165, 0.9135, 0.8423], ["Ca", 0.5882, 0.7301, 0.757], ["O", 0.0252, 0.8769, 0.9162], ["O", 0.6639, 0.4557, 0.8869], ["O", 0.1886, 0.8333, 0.6118], ["O", 0.6765, 0.5601, 0.7611], ["Si", 0.3493, 0.5298, 0.9498], ["O", 0.225, 0.1243, 0.7934], ["Ca", 0.1056, 0.468, 0.905], ["O", 0.281, 0.0392, 0.8743], ["O", 0.3159, 0.3757, 0.7319], ["O", 0.8814, 0.0234, 0.9176], ["O", 0.9648, 0.1012, 0.7777], ["Ca", 0.6916, 0.0391, 0.6401], ["O", 0.0966, 0.8221, 0.6759], ["Ca", 0.4398, 0.7725, 0.8278], ["Si", 0.9013, 0.9892, 0.7498], ["Si", 0.4058, 0.019, 0.859], ["O", 0.969, 0.4971, 0.9676], ["O", 0.6471, 0.3184, 0.6128], ["O", 0.308, 0.1736, 0.6135], ["Si", 0.6455, 0.3024, 0.8259], ["O", 0.6548, 0.8461, 0.6106], ["Ca", 0.0645, 0.3766, 0.6494], ["O", 0.8425, 0.2901, 0.7242], ["Ca", 0.5758, 0.912, 0.7045], ["O", 0.9391, 0.457, 0.6786], ["O", 0.7277, 0.732, 0.9217], ["Ca", 0.7043, 0.1342, 0.8824], ["N", 0.12, 0.2689, 0.9345], ["O", 0.7436, 0.9626, 0.7416], ["O", 0.6855, 0.826, 0.9676], ["Ca", 0.5373, 0.2719, 0.6532], ["N", 0.2, 0.367, 0.9605], ["Si", 0.3348, 0.8375, 0.6239], ["O", 0.6948, 0.1934, 0.6742], ["O", 0.4755, 0.9357, 0.8769], ["Ca", 0.8055, 0.664, 0.8018], ["Ca", 0.0758, 0.3206, 0.7305], ["O", 0.3535, 0.5293, 0.8464], ["O", 0.0248, 0.0651, 0.7255], ["Ca", 0.9434, 0.6235, 0.645], ["Si", 0.0583, 0.7503, 0.9299], ["O", 0.7746, 0.0405, 0.8442], ["Si", 0.2718, 0.9165, 0.6807], ["N", 0.6719, 0.3351, 0.9634], ["N", 0.5086, 0.5361, 0.962], ["O", 0.8203, 0.3712, 0.8356], ["Si", 0.6677, 0.5328, 0.6922], ["O", 0.3716, 0.1724, 0.9636], ["O", 0.1268, 0.8106, 0.9621], ["O", 0.9978, 0.013, 0.9654], ["O", 0.8299, 0.6897, 0.6125], ["O", 0.0838, 0.479, 0.8529], ["Si", 0.8688, 0.8698, 0.9059], ["Si", 0.2885, 0.6193, 0.7769], ["Si", 0.1535, 0.1619, 0.626], ["O", 0.4789, 0.9829, 0.6111], ["O", 0.876, 0.8272, 0.7598], ["O", 0.6789, 0.3901, 0.7042], ["Si", 0.8248, 0.4941, 0.9551], ["Ca", 0.3783, 0.0168, 0.7837], ["O", 0.3503, 0.8533, 0.6573], ["Si", 0.82, 0.4873, 0.8953], ["O", 0.0184, 0.5082, 0.6137]]}, "structure_after_r2scan": {"lattice_angstrom": [[9.228, 5.328, 0.0], [-9.228, 5.328, 0.0], [0.0, 0.0, 47.441]], "sites_fractional": [["Si", 0.0044, 0.4997, 0.5789], ["Si", 0.1673, 0.8324, 0.5769], ["Si", 0.0005, 0.9989, 0.5762], ["Si", 0.1672, 0.3317, 0.5763], ["Si", 0.3342, 0.6693, 0.5767], ["Si", 0.3316, 0.1679, 0.5774], ["Si", 0.5032, 0.5032, 0.578], ["Si", 0.6667, 0.8358, 0.5766], ["Si", 0.5001, 0.9998, 0.5766], ["Si", 0.6697, 0.3331, 0.5796], ["Si", 0.832, 0.6687, 0.5789], ["Si", 0.841, 0.1702, 0.5793], ["C", 0.1674, 0.6669, 0.5639], ["C", 0.3338, 0.0023, 0.5646], ["C", 0.1677, 0.1667, 0.5632], ["C", 0.3331, 0.5012, 0.5652], ["C", 0.4992, 0.8344, 0.5633], ["C", 0.501, 0.3321, 0.5655], ["C", 0.6687, 0.6698, 0.5638], ["C", 0.8356, 0.0018, 0.5643], ["C", 0.6691, 0.166, 0.5657], ["C", 0.8354, 0.501, 0.5658], ["C", 0.0011, 0.8324, 0.5648], ["C", 0.0032, 0.3346, 0.5642], ["Si", 0.1662, 0.6662, 0.5245], ["Si", 0.3335, 0.0008, 0.5245], ["Si", 0.1668, 0.1666, 0.524], ["Si", 0.3336, 0.5004, 0.5248], ["Si", 0.4998, 0.8337, 0.5242], ["Si", 0.5004, 0.3336, 0.5252], ["Si", 0.6666, 0.6663, 0.5246], ["Si", 0.8337, 0.0005, 0.5247], ["Si", 0.6674, 0.1665, 0.5253], ["Si", 0.8337, 0.5001, 0.5256], ["Si", 0.9998, 0.8324, 0.5248], ["Si", 0.0002, 0.3334, 0.5247], ["C", 0.1667, 0.5, 0.5114], ["C", 0.3333, 0.8333, 0.5114], ["C", 0.1667, 1.0, 0.5114], ["C", 0.3333, 0.3333, 0.5114], ["C", 0.5, 0.6667, 0.5114], ["C", 0.5, 0.1667, 0.5114], ["C", 0.6667, 0.5, 0.5114], ["C", 0.8333, 0.8333, 0.5114], ["C", 0.6667, 1.0, 0.5114], ["C", 0.8333, 0.3333, 0.5114], ["C", 0.0, 0.6667, 0.5114], ["C", 0.0, 0.1667, 0.5114], ["Si", 0.1667, 0.5, 0.4715], ["Si", 0.3333, 0.8333, 0.4715], ["Si", 0.1667, 1.0, 0.4715], ["Si", 0.3333, 0.3333, 0.4715], ["Si", 0.5, 0.6667, 0.4715], ["Si", 0.5, 0.1667, 0.4715], ["Si", 0.6667, 0.5, 0.4715], ["Si", 0.8333, 0.8333, 0.4715], ["Si", 0.6667, 1.0, 0.4715], ["Si", 0.8333, 0.3333, 0.4715], ["Si", 0.0, 0.6667, 0.4715], ["Si", 0.0, 0.1667, 0.4715], ["C", 0.1667, 0.6667, 0.4582], ["C", 0.3333, 0.0, 0.4582], ["C", 0.1667, 0.1667, 0.4582], ["C", 0.3333, 0.5, 0.4582], ["C", 0.5, 0.8333, 0.4582], ["C", 0.5, 0.3333, 0.4582], ["C", 0.6667, 0.6667, 0.4582], ["C", 0.8333, 0.0, 0.4582], ["C", 0.6667, 0.1667, 0.4582], ["C", 0.8333, 0.5, 0.4582], ["C", 0.0, 0.8333, 0.4582], ["C", 0.0, 0.3333, 0.4582], ["Si", 0.1667, 0.6667, 0.4184], ["Si", 0.3333, 0.0, 0.4184], ["Si", 0.1667, 0.1667, 0.4184], ["Si", 0.3333, 0.5, 0.4184], ["Si", 0.5, 0.8333, 0.4184], ["Si", 0.5, 0.3333, 0.4184], ["Si", 0.6667, 0.6667, 0.4184], ["Si", 0.8333, 0.0, 0.4184], ["Si", 0.6667, 0.1667, 0.4184], ["Si", 0.8333, 0.5, 0.4184], ["Si", 0.0, 0.8333, 0.4184], ["Si", 0.0, 0.3333, 0.4184], ["C", 1.0, 0.5, 0.4053], ["C", 0.1667, 0.8333, 0.4053], ["C", 0.0, 0.0, 0.4053], ["C", 0.1667, 0.3333, 0.4053], ["C", 0.3333, 0.6667, 0.4053], ["C", 0.3333, 0.1667, 0.4053], ["C", 0.5, 0.5, 0.4053], ["C", 0.6667, 0.8333, 0.4053], ["C", 0.5, 1.0, 0.4053], ["C", 0.6667, 0.3333, 0.4053], ["C", 0.8333, 0.6667, 0.4053], ["C", 0.8333, 0.1667, 0.4053], ["Si", 1.0, 0.5, 0.3654], ["Si", 0.1667, 0.8333, 0.3654], ["Si", 0.0, 0.0, 0.3654], ["Si", 0.1667, 0.3333, 0.3654], ["Si", 0.3333, 0.6667, 0.3654], ["Si", 0.3333, 0.1667, 0.3654], ["Si", 0.5, 0.5, 0.3654], ["Si", 0.6667, 0.8333, 0.3654], ["Si", 0.5, 1.0, 0.3654], ["Si", 0.6667, 0.3333, 0.3654], ["Si", 0.8333, 0.6667, 0.3654], ["Si", 0.8333, 0.1667, 0.3654], ["C", 0.1667, 0.6667, 0.3521], ["C", 0.3333, 0.0, 0.3521], ["C", 0.1667, 0.1667, 0.3521], ["C", 0.3333, 0.5, 0.3521], ["C", 0.5, 0.8333, 0.3521], ["C", 0.5, 0.3333, 0.3521], ["C", 0.6667, 0.6667, 0.3521], ["C", 0.8333, 0.0, 0.3521], ["C", 0.6667, 0.1667, 0.3521], ["C", 0.8333, 0.5, 0.3521], ["C", 0.0, 0.8333, 0.3521], ["C", 0.0, 0.3333, 0.3521], ["H", 0.1667, 0.6667, 0.3295], ["H", 0.3333, 0.0, 0.3295], ["H", 0.1667, 0.1667, 0.3295], ["H", 0.3333, 0.5, 0.3295], ["H", 0.5, 0.8333, 0.3295], ["H", 0.5, 0.3333, 0.3295], ["H", 0.6667, 0.6667, 0.3295], ["H", 0.8333, 0.0, 0.3295], ["H", 0.6667, 0.1667, 0.3295], ["H", 0.8333, 0.5, 0.3295], ["H", 0.0, 0.8333, 0.3295], ["H", 0.0, 0.3333, 0.3295], ["Si", 0.9965, 0.496, 0.0022], ["Si", 0.1566, 0.8257, 0.9977], ["Si", 0.9989, 0.0014, 0.0007], ["Si", 0.1695, 0.3359, 0.998], ["Si", 0.3333, 0.6679, 0.0009], ["Si", 0.3348, 0.1663, 0.9996], ["Si", 0.4991, 0.502, 0.9999], ["Si", 0.6693, 0.8345, 0.0023], ["Si", 0.5001, 0.0016, 0.0002], ["Si", 0.6651, 0.3315, 0.0016], ["Si", 0.8274, 0.6637, 0.0047], ["Si", 0.8356, 0.164, 0.9998], ["C", 0.1647, 0.6658, 0.0124], ["C", 0.3279, 0.9948, 0.0117], ["C", 0.1687, 0.168, 0.0119], ["C", 0.3329, 0.5005, 0.013], ["C", 0.5007, 0.8356, 0.0126], ["C", 0.4991, 0.3343, 0.0129], ["C", 0.6629, 0.6656, 0.0151], ["C", 0.8338, 0.0004, 0.0143], ["C", 0.6684, 0.166, 0.013], ["C", 0.8309, 0.4981, 0.0149], ["C", 0.9973, 0.8327, 0.0127], ["C", 0.0009, 0.3312, 0.0127], ["Si", 0.1665, 0.6668, 0.0529], ["Si", 0.3315, 0.9983, 0.0525], ["Si", 0.1674, 0.1672, 0.0526], ["Si", 0.3327, 0.4994, 0.053], ["Si", 0.4999, 0.8339, 0.0531], ["Si", 0.4994, 0.3335, 0.0531], ["Si", 0.6655, 0.6659, 0.0542], ["Si", 0.8335, 0.0002, 0.0536], ["Si", 0.6672, 0.1664, 0.0531], ["Si", 0.8322, 0.4989, 0.0542], ["Si", 1.0, 0.8336, 0.0532], ["Si", 0.0003, 0.3326, 0.0529], ["C", 0.1667, 0.5, 0.0662], ["C", 0.3333, 0.8333, 0.0662], ["C", 0.1667, 1.0, 0.0662], ["C", 0.3333, 0.3333, 0.0662], ["C", 0.5, 0.6667, 0.0662], ["C", 0.5, 0.1667, 0.0662], ["C", 0.6667, 0.5, 0.0662], ["C", 0.8333, 0.8333, 0.0662], ["C", 0.6667, 1.0, 0.0662], ["C", 0.8333, 0.3333, 0.0662], ["C", 0.0, 0.6667, 0.0662], ["C", 0.0, 0.1667, 0.0662], ["Si", 0.1667, 0.5, 0.1061], ["Si", 0.3333, 0.8333, 0.1061], ["Si", 0.1667, 1.0, 0.1061], ["Si", 0.3333, 0.3333, 0.1061], ["Si", 0.5, 0.6667, 0.1061], ["Si", 0.5, 0.1667, 0.1061], ["Si", 0.6667, 0.5, 0.1061], ["Si", 0.8333, 0.8333, 0.1061], ["Si", 0.6667, 1.0, 0.1061], ["Si", 0.8333, 0.3333, 0.1061], ["Si", 0.0, 0.6667, 0.1061], ["Si", 0.0, 0.1667, 0.1061], ["C", 0.1667, 0.6667, 0.1194], ["C", 0.3333, 0.0, 0.1194], ["C", 0.1667, 0.1667, 0.1194], ["C", 0.3333, 0.5, 0.1194], ["C", 0.5, 0.8333, 0.1194], ["C", 0.5, 0.3333, 0.1194], ["C", 0.6667, 0.6667, 0.1194], ["C", 0.8333, 0.0, 0.1194], ["C", 0.6667, 0.1667, 0.1194], ["C", 0.8333, 0.5, 0.1194], ["C", 0.0, 0.8333, 0.1194], ["C", 0.0, 0.3333, 0.1194], ["Si", 0.1667, 0.6667, 0.1592], ["Si", 0.3333, 0.0, 0.1592], ["Si", 0.1667, 0.1667, 0.1592], ["Si", 0.3333, 0.5, 0.1592], ["Si", 0.5, 0.8333, 0.1592], ["Si", 0.5, 0.3333, 0.1592], ["Si", 0.6667, 0.6667, 0.1592], ["Si", 0.8333, 0.0, 0.1592], ["Si", 0.6667, 0.1667, 0.1592], ["Si", 0.8333, 0.5, 0.1592], ["Si", 0.0, 0.8333, 0.1592], ["Si", 0.0, 0.3333, 0.1592], ["C", 1.0, 0.5, 0.1724], ["C", 0.1667, 0.8333, 0.1724], ["C", 0.0, 0.0, 0.1724], ["C", 0.1667, 0.3333, 0.1724], ["C", 0.3333, 0.6667, 0.1724], ["C", 0.3333, 0.1667, 0.1724], ["C", 0.5, 0.5, 0.1724], ["C", 0.6667, 0.8333, 0.1724], ["C", 0.5, 1.0, 0.1724], ["C", 0.6667, 0.3333, 0.1724], ["C", 0.8333, 0.6667, 0.1724], ["C", 0.8333, 0.1667, 0.1724], ["Si", 1.0, 0.5, 0.2123], ["Si", 0.1667, 0.8333, 0.2123], ["Si", 0.0, 0.0, 0.2123], ["Si", 0.1667, 0.3333, 0.2123], ["Si", 0.3333, 0.6667, 0.2123], ["Si", 0.3333, 0.1667, 0.2123], ["Si", 0.5, 0.5, 0.2123], ["Si", 0.6667, 0.8333, 0.2123], ["Si", 0.5, 1.0, 0.2123], ["Si", 0.6667, 0.3333, 0.2123], ["Si", 0.8333, 0.6667, 0.2123], ["Si", 0.8333, 0.1667, 0.2123], ["C", 0.1667, 0.6667, 0.2256], ["C", 0.3333, 0.0, 0.2256], ["C", 0.1667, 0.1667, 0.2256], ["C", 0.3333, 0.5, 0.2256], ["C", 0.5, 0.8333, 0.2256], ["C", 0.5, 0.3333, 0.2256], ["C", 0.6667, 0.6667, 0.2256], ["C", 0.8333, 0.0, 0.2256], ["C", 0.6667, 0.1667, 0.2256], ["C", 0.8333, 0.5, 0.2256], ["C", 0.0, 0.8333, 0.2256], ["C", 0.0, 0.3333, 0.2256], ["H", 0.1667, 0.6667, 0.2481], ["H", 0.3333, 0.0, 0.2481], ["H", 0.1667, 0.1667, 0.2481], ["H", 0.3333, 0.5, 0.2481], ["H", 0.5, 0.8333, 0.2481], ["H", 0.5, 0.3333, 0.2481], ["H", 0.6667, 0.6667, 0.2481], ["H", 0.8333, 0.0, 0.2481], ["H", 0.6667, 0.1667, 0.2481], ["H", 0.8333, 0.5, 0.2481], ["H", 0.0, 0.8333, 0.2481], ["H", 0.0, 0.3333, 0.2481], ["Si", 0.3297, 0.4656, 0.7076], ["N", 0.7182, 0.6322, 0.71], ["O", 0.1771, 0.7263, 0.9137], ["O", 0.1444, 0.5004, 0.7511], ["Si", 0.7478, 0.2703, 0.6934], ["O", 0.9471, 0.5747, 0.8719], ["O", 0.3957, 0.5523, 0.781], ["O", 0.8513, 0.1534, 0.9651], ["O", 0.3486, 0.5689, 0.9177], ["O", 0.9512, 0.9281, 0.8206], ["Si", 0.6723, 0.6783, 0.9531], ["Ca", 0.6411, 0.6769, 0.6389], ["N", 0.8729, 0.8537, 0.8721], ["N", 0.8921, 0.5811, 0.9251], ["Si", 0.5142, 0.1747, 0.951], ["O", 0.8432, 0.337, 0.9008], ["Ca", 0.3834, 0.3295, 0.7778], ["O", 0.1711, 0.309, 0.6113], ["Ca", 0.1088, 0.6206, 0.7139], ["O", 0.4796, 0.1425, 0.9189], ["O", 0.0221, 0.0124, 0.6107], ["O", 0.3359, 0.89, 0.8324], ["O", 0.9758, 0.6183, 0.8205], ["Ca", 0.9501, 0.9186, 0.678], ["O", 0.318, 0.0584, 0.6752], ["Ca", 0.2556, 0.1133, 0.9139], ["O", 0.9091, 0.5656, 0.7406], ["O", 0.7195, 0.872, 0.6698], ["N", 0.0846, 0.2376, 0.8178], ["O", 0.5082, 0.0258, 0.9651], ["Ca", 0.835, 0.1573, 0.8033], ["O", 0.1115, 0.1554, 0.6573], ["Ca", 0.5516, 0.5144, 0.857], ["O", 0.4247, 0.6367, 0.7139], ["Si", 0.174, 0.4081, 0.8297], ["Si", 0.7999, 0.6255, 0.7393], ["O", 0.3212, 0.8626, 0.7115], ["O", 0.4403, 0.4157, 0.6916], ["O", 0.5439, 0.1561, 0.8497], ["Ca", 0.0822, 0.8367, 0.8493], ["O", 0.6395, 0.1885, 0.7967], ["O", 0.1807, 0.4294, 0.6913], ["O", 0.4371, 0.1805, 0.7546], ["Ca", 0.4085, 0.8287, 0.923], ["O", 0.6483, 0.4827, 0.6584], ["O", 0.3376, 0.6906, 0.6118], ["Si", 0.0658, 0.0852, 0.8032], ["O", 0.1792, 0.5274, 0.8068], ["O", 0.342, 0.76, 0.778], ["O", 0.8603, 0.1811, 0.6131], ["Ca", 0.6762, 0.3113, 0.7523], ["O", 0.6039, 0.4029, 0.8208], ["Ca", 0.3326, 0.1766, 0.7146], ["O", 0.3423, 0.6648, 0.966], ["O", 0.6719, 0.7312, 0.8297], ["Si", 0.9614, 0.1188, 0.9463], ["O", 0.7924, 0.6312, 0.9688], ["Si", 0.9572, 0.4974, 0.8425], ["Si", 0.8068, 0.8834, 0.8425], ["Ca", 0.5697, 0.6761, 0.7491], ["O", 0.0247, 0.8714, 0.9187], ["O", 0.6652, 0.4477, 0.8867], ["O", 0.1889, 0.8327, 0.6118], ["O", 0.6673, 0.5251, 0.763], ["Si", 0.3479, 0.5261, 0.9498], ["O", 0.2088, 0.0798, 0.796], ["Ca", 0.1028, 0.465, 0.9045], ["O", 0.2756, 0.0135, 0.8738], ["O", 0.2827, 0.3476, 0.734], ["O", 0.8828, 0.0195, 0.9181], ["O", 0.9539, 0.0612, 0.7754], ["Ca", 0.6931, 0.0151, 0.6392], ["O", 0.0862, 0.7877, 0.6812], ["Ca", 0.4248, 0.7268, 0.8219], ["Si", 0.8796, 0.9471, 0.7474], ["Si", 0.4043, 0.9941, 0.8598], ["O", 0.9636, 0.4904, 0.9681], ["O", 0.669, 0.3278, 0.6134], ["O", 0.3086, 0.1667, 0.6134], ["Si", 0.6381, 0.2737, 0.8248], ["O", 0.6559, 0.8393, 0.6101], ["Ca", 0.0481, 0.355, 0.6464], ["O", 0.7979, 0.2349, 0.7233], ["Ca", 0.5644, 0.8896, 0.7016], ["O", 0.8852, 0.3885, 0.6753], ["O", 0.7283, 0.7303, 0.9216], ["Ca", 0.7175, 0.127, 0.8775], ["N", 0.1171, 0.2689, 0.9361], ["O", 0.7167, 0.9173, 0.7441], ["O", 0.6853, 0.8225, 0.9677], ["Ca", 0.5036, 0.2186, 0.6464], ["N", 0.1984, 0.3647, 0.9612], ["Si", 0.329, 0.8289, 0.6241], ["O", 0.641, 0.1265, 0.6753], ["O", 0.4853, 0.9337, 0.8805], ["Ca", 0.7938, 0.6416, 0.8011], ["Ca", 0.0368, 0.2758, 0.7274], ["O", 0.3322, 0.4811, 0.8444], ["O", 0.9897, 0.0292, 0.7219], ["Ca", 0.8591, 0.5231, 0.6387], ["Si", 0.0568, 0.7425, 0.9305], ["O", 0.7634, 0.0092, 0.841], ["Si", 0.2613, 0.8905, 0.6821], ["N", 0.6668, 0.332, 0.9637], ["N", 0.5077, 0.5348, 0.9624], ["O", 0.8097, 0.337, 0.8367], ["Si", 0.6206, 0.4809, 0.6915], ["O", 0.3658, 0.1707, 0.9648], ["O", 0.1234, 0.8018, 0.963], ["O", 0.9963, 0.0123, 0.9663], ["O", 0.8244, 0.6769, 0.6128], ["O", 0.0706, 0.4417, 0.853], ["Si", 0.8738, 0.8667, 0.9062], ["Si", 0.2606, 0.5837, 0.7753], ["Si", 0.1542, 0.1566, 0.6253], ["O", 0.4761, 0.9804, 0.6126], ["O", 0.8673, 0.7893, 0.7568], ["O", 0.6336, 0.3359, 0.7029], ["Si", 0.8213, 0.4864, 0.9544], ["Ca", 0.3541, 0.9819, 0.7811], ["O", 0.3391, 0.8317, 0.6578], ["Si", 0.8191, 0.4743, 0.8952], ["O", 0.0194, 0.4982, 0.6128]]}, "definitions": "The barrier for holes is the channel's valence edge less the insulator's, and that for electrons is the insulator's conduction edge less the channel's. By our own rule, the glass's valence edge passes over one filled level for every 20 anions, which in oxides usually puts it 0.2 to 0.7 eV under the highest, and with nitrogen can put it further. Its conduction edge passes over up to as many empty levels that are spread over fewer than ten atoms.", "run_times": ["r²SCAN and HSE06 on the channel's crystal (8 atoms): 8 s on 16 vCPUs (Intel Xeon).", "melt, quench and vibrations of the glass with PET-MAD, 6 runs (117 atoms): 1,883 to 2,246 s each on 4 vCPUs (AMD EPYC).", "r²SCAN relaxation of the glass in the DFT code, 6 runs (117 atoms): 267 to 986 s each on 16 vCPUs (Intel Xeon).", "levels of the glass in the DFT code, once with HSE06 and twice with dielectric-dependent PBE0, 6 runs (117 atoms): 389 to 621 s each on 16 vCPUs (Intel Xeon).", "melt and quench of the insulator on the channel with PET-MAD, 10 runs (291 atoms): 505 to 1,709 s each on 16 vCPUs (AMD EPYC, Intel Xeon).", "r²SCAN relaxation of the stack in the DFT code, 10 runs (387 atoms): 194 to 575 s each on 16 vCPUs (Intel Xeon)."]}